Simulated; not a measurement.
{"formula": "CdZn3O4", "space_group": "P3m1", "property": "Seebeck coefficient against doping and temperature", "of": {"carriers": "holes"}, "method": {"name": "Boltzmann equation at a constant relaxation time, on HSE06's bands with spin–orbit coupling, as our own script fitted them to its levels and r²SCAN's", "program": "The DFT code and BoltzTraP2 26.3.1", "known_error": "In our tests on 16 doped crystals with gaps under 1 eV in r²SCAN, it missed 66 measured coefficients by 20 μV/K in the median, and nine in ten by under 70. Our checks add no k-points between the lines that a note describes, so a value can occasionally be off by several times what they show, above all where many bands cross near an edge, as in a supercell."}, "notes": ["Each mass is that of one parabolic band with as many holes and the same conductivity or Seebeck coefficient.", "While one sign of carrier conducts, the coefficient depends on how the relaxation time changes with energy, and not on its length. The second set of values has scattering in proportion to the density of states, which in doped crystals missed measurements by more, nearly always falling short, and sometimes had the wrong sign.", "Doping only moves the Fermi level in the static crystal's bands, which is crude at 10²¹ per cm³. Phonon drag and polarons are left out, and whether the crystal can be so doped or so heated isn't calculated.", "The remaining notes are on the crystal's structure and ground state.", "The gap of an oxide of Zn, Cd, In or tetravalent Sn in r²SCAN is often half the real one."], "caution": "Some of these results are doubtful; see the notes after them.", "values": {"net_doping_per_cm3": [1e+18, 1e+19, 1e+20, 1e+21], "seebeck_coefficient_microvolt_per_K": {"300 K": [668, 469, 272, 81], "600 K": [730, 531, 333, 140], "900 K": [776, 577, 380, 189]}, "seebeck_coefficient_with_scattering_by_density_of_states_microvolt_per_K": {"300 K": [649, 451, 258, 73], "600 K": [711, 512, 314, 117], "900 K": [739, 546, 347, 150]}, "seebeck_coefficient_by_axis_microvolt_per_K": {"a": {"300 K": [671, 473, 274, 82], "600 K": [729, 531, 332, 138], "900 K": [773, 575, 377, 185]}, "c": {"300 K": [603, 405, 209, 67], "600 K": [735, 537, 345, 209], "900 K": [832, 635, 440, 262]}}, "conductivity_over_relaxation_time_1e18_per_ohm_m_s": {"300 K": [0.011, 0.11, 1.1, 10], "600 K": [0.01, 0.1, 1.0, 9.5], "900 K": [0.0094, 0.094, 0.94, 9.0]}, "conductivity_over_relaxation_time_by_axis_1e18_per_ohm_m_s": {"a": {"300 K": [0.015, 0.15, 1.5, 15], "600 K": [0.015, 0.15, 1.4, 14], "900 K": [0.014, 0.14, 1.3, 13]}, "c": {"300 K": [0.0016, 0.016, 0.14, 0.72], "600 K": [0.0011, 0.011, 0.11, 0.96], "900 K": [0.0012, 0.012, 0.12, 1.3]}}, "undoped_seebeck_coefficient_microvolt_per_K": {"900 K": -788}, "undoped_seebeck_coefficient_with_scattering_by_density_of_states_microvolt_per_K": {"900 K": -924}, "undoped_seebeck_coefficient_by_axis_microvolt_per_K": {"a": {"900 K": -707}, "c": {"900 K": -956}}, "undoped_conductivity_over_relaxation_time_1e18_per_ohm_m_s": {"900 K": 0.00023}, "undoped_conductivity_over_relaxation_time_by_axis_1e18_per_ohm_m_s": {"a": {"900 K": 0.00024}, "c": {"900 K": 0.00022}}, "undoped_carriers_of_each_sign_per_cm3": {"900 K": 2100000000000000.0}, "fermi_level_below_the_valence_band_top_eV": {"300 K": [-0.14, -0.08, -0.01, 0.09], "600 K": [-0.32, -0.21, -0.08, 0.07], "900 K": [-0.53, -0.35, -0.17, 0.04]}, "conductivity_mass_in_electron_masses": {"300 K": [2.6, 2.6, 2.6, 2.8], "600 K": [2.8, 2.8, 2.8, 3.0], "900 K": [3.0, 3.0, 3.0, 3.1]}, "seebeck_mass_in_electron_masses": {"300 K": [3.9, 3.8, 3.8, 2.8], "600 K": [3.1, 3.1, 3.1, 2.8], "900 K": [3.0, 3.0, 3.0, 2.9]}, "highest_power_factor_over_relaxation_time_1e10_W_per_m_K2_s": {"300 K": 10, "600 K": 19, "900 K": 32}, "doping_at_that_power_factor_per_cm3": {"300 K": 3e+20, "600 K": 7e+20, "900 K": 1e+21}, "seebeck_coefficient_at_that_power_factor_microvolt_per_K": {"300 K": 170, "600 K": 168, "900 K": 189}, "gap_of_these_bands_eV": 1.7}, "structure": {"cell": {"a": 3.299, "c": 10.877}, "sites": [["Cd", "1a", 0, 0, 0], ["Zn", "1a", 0, 0, 0.4951], ["Zn", "1b", "1/3", "2/3", 0.2587], ["Zn", "1b", "1/3", "2/3", 0.7311], ["O", "1a", 0, 0, 0.2029], ["O", "1a", 0, 0, 0.6755], ["O", "1b", "1/3", "2/3", 0.4393], ["O", "1b", "1/3", "2/3", 0.9098]], "relaxed_in": "r²SCAN", "starting_structure": "a calculated one from the Materials Project"}, "ground_state": {"method": "r²SCAN", "program": "dft", "energy_above_hull_meV_per_atom": 56, "magnetic_order": "none"}, "notes_on_the_results": {"notes": ["The bands are r²SCAN's, corrected by a fit to HSE06's own levels at 49 k-points. Near the edges the fit misses a point that is left out of it by about 3 meV, on average.", "The bands have a gap of 1.70 eV, against a gap of 0.58 eV in r²SCAN with spin–orbit coupling.", "Within 0.3 eV of their top, the valence bands have maxima at Γ (one valley, shared by 2 bands) and at a point near k = (0.04, 0, 0) (one valley, in one spin–orbit branch, 0.21 eV lower). Here k is in the reciprocal axes of the conventional cell. Valleys with a barrier of under 15 meV between them count as one. Where the coupling parts the spins, a valley that is named for a point may lie beside it. Where two bands cross, the interpolation can make the crossing look like a valley.", "The sums count the calculated bands' states within 1.2 eV of the band edges, with BoltzTraP2's limit on the Fermi function's argument (fd._FD_XMAX) set to 60. For the second set, our script finds the mean squared velocity at each energy in bins of 0.005 meV, on up to eight randomly shifted k-meshes.", "BoltzTraP2 interpolated the bands from 204 k-points that symmetry leaves distinct, and misses further points near the edges by about 2 meV. The crystal's lattice planes lie up to 10.9 Å apart, so each k-point near a band edge was put on a line of 16 across the zone, at right angles to those planes. As a check, the sums were repeated with lines of half as many, and with a Fourier series that is smoother from one line to the next, each time with other random shifts. That changes the given tables of Seebeck coefficients and conductivities by 5% or less, with a coefficient's size taken as at least 86 μV/K and at most 500.", "The undoped values hang on the gap, and the coefficient above all on the assumption that electrons and holes have the same relaxation time. At 900 K they hold only for a perfect crystal, since a real one's defects can outnumber so few carriers. At 300 and 600 K so few carriers cross the gap that they aren't given.", "The values without an axis are for grains of all orientations side by side. It can conduct under 5% as well along c as it does at best, so the coefficient there is of little use.", "The highest power factor is sought among the dopings of 10¹⁷ to 10²¹ per cm³ that give the coefficient the carriers' own sign, and leave the Fermi level within 0.5 eV of the gap. At 900 K it is still rising at one of those limits.", "The remaining notes are on the crystal's structure and ground state.", "Another structure of this formula, one from Alexandria in space group Pmn2_1, lies 31 meV per atom below the crystal."]}, "run_times": {"this_property": ["r²SCAN+SOC single point with band energies, 4 runs (8 atoms, 225 k-points): from 8 s (bands at 9 k-points) to 12 s (bands at 58 k-points) on 16 vCPUs (AMD EPYC), summing to 39 s.", "Gaussian-process model of a hybrid's correction to the bands, 3 runs: 1 to 2 s each on 4 vCPUs (Intel Xeon), summing to 5 s.", "HSE06+SOC single point with band energies, 2 runs (8 atoms, 54 k-points, light settings): 91 s (bands at 16 k-points) and 1.8 min (bands at 21 k-points) on 16 vCPUs (AMD EPYC).", "r²SCAN+SOC single point with band energies (8 atoms, 225 k-points, bands at 133 k-points): 33 s on 16 vCPUs (Intel Xeon).", "BoltzTraP2, band interpolation and Boltzmann transport, 3 runs (8 atoms, 20 bands): from 28 s (204 irreducible k-points) to 43 s (124 irreducible k-points) on 4 vCPUs (AMD EPYC), summing to 1.7 min.", "BoltzTraP2, band interpolation and search for valleys (8 atoms, 20 bands, 77 irreducible k-points): 6 s on 4 vCPUs (AMD EPYC).", "Together these used 79 vCPU-minutes."]}}